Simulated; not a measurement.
{"formula": "V2CP", "space_group": "P6_3/mmc", "property": "Raman spectrum", "method": {"name": "harmonic modes at Γ, from force constants by perturbation theory in r²SCAN", "program": "The DFT code, with our own scripts for the modes and their symmetries", "known_error": "In our tests on 8 metals, half of 23 measured Raman lines were met within 2.1%, but three were 13 to 15% off."}, "notes": ["The lines' areas aren't calculated.", "The k-points can move a metal's low modes far: in our tests a denser mesh raised one by half in one metal, and made a large imaginary one real in another."], "caution": "Some of these results are doubtful; see the notes after them.", "values": {"lines_allowed_by_symmetry": 4, "strongest_line_cm-1": null, "strongest_line_percent_of_area": null, "strongest_line_efficiency_1e-9_per_cm_per_sr": null, "total_efficiency_1e-9_per_cm_per_sr": null, "lines": [{"frequency_cm-1": 196, "symmetry": "E2g", "kinetic_energy_and_motion": "V 58%, P 42%"}, {"frequency_cm-1": 271, "symmetry": "E1g", "kinetic_energy_and_motion": "V 100%"}, {"frequency_cm-1": 363, "symmetry": "E2g", "kinetic_energy_and_motion": "P 58%, V 42%"}, {"frequency_cm-1": 377, "symmetry": "A1g", "kinetic_energy_and_motion": "V 100%"}], "optical_modes_by_where_symmetry_allows_them": {"Raman": "A1g + E1g + 2E2g", "infrared": "2A2u + 2E1u", "neither Raman nor infrared": "2B1g + 2B2u + 2E2u"}}, "structure": {"cell": {"a": 3.067, "c": 10.817}, "sites": [["V", "4f", "1/3", "2/3", 0.5984], ["C", "2a", 0, 0, 0], ["P", "2c", "1/3", "2/3", 0.25]], "relaxed_in": "r²SCAN", "starting_structure": "a calculated one from the Materials Project"}, "ground_state": {"method": "r²SCAN", "program": "dft", "energy_above_hull_meV_per_atom": 0, "magnetic_order": "none"}, "notes_on_the_results": {"notes": ["In r²SCAN the crystal has no gap, so any laser would be in resonance.", "A separate calculation of its harmonic spectrum, by frozen waves, found no imaginary mode at its own wavevectors."]}, "run_times": {"this_property": ["r²SCAN DFPT Γ-point phonons with their ground state (8 atoms, 1,280 k-points): 3.2 min on 16 vCPUs (AMD EPYC)."]}}